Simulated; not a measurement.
{"formula": "Cs2Ca2BiSb", "space_group": "P4mm", "property": "effective masses", "method": {"name": "r²SCAN+rVV10 without spin–orbit coupling or phonons, as the bare bands' conductivity masses, averaged over each edge's carriers at 300 K", "program": "The DFT code and BoltzTraP2 26.3.1"}, "notes": ["A carrier's mass is the harmonic mean over directions.", "The distance to the next band is the least at one k-point, among the states within 0.1 eV of the edge.", "Spin–orbit coupling on its heavy atoms can change the masses markedly.", "Coordinates of k are in the reciprocal axes of the conventional cell.", "The remaining notes are on the crystal's structure and ground state.", "Without spin–orbit coupling, the gap in r²SCAN+rVV10 of a compound of Pb, Bi or Po can be far wider than the real one, as it is in PbTe and Bi₂Te₃.", "With spin–orbit coupling a gap in r²SCAN+rVV10 is usually too narrow, so it needn't be nearer the real one than the gap without."], "caution": "Some of these results are doubtful; see the notes after them.", "values": {"electron_mass_mₑ": 0.23, "electron_masses_by_direction_mₑ": {"in the ab plane": 0.21, "along c": 0.27}, "electron_density_of_states_mass_mₑ": 0.22, "effective_density_of_conduction_states_at_300_K_per_cm3": 2.7e+18, "conduction_bottom_at": "Γ", "distance_to_the_next_conduction_band_eV": 0.08, "hole_mass_mₑ": 3.7, "hole_masses_by_direction_mₑ": {"in the ab plane": 3.2, "along c": 5.3}, "hole_density_of_states_mass_mₑ": 9.2, "effective_density_of_valence_states_at_300_K_per_cm3": 7e+20, "valence_top_at": "near k = (0.21, 0.21, 0)", "distance_to_the_next_valence_band_eV": 0.0}, "structure": {"cell": {"a": 5.442, "c": 8.81}, "sites": [["Cs", "1a", 0, 0, 0], ["Cs", "1b", 0.5, 0.5, 0.2681], ["Ca", "2c", 0.5, 0, 0.6385], ["Bi", "1a", 0, 0, 0.4442], ["Sb", "1b", 0.5, 0.5, 0.8224]], "relaxed_in": "r²SCAN+rVV10", "starting_structure": "a calculated one from the Open Quantum Materials Database"}, "ground_state": {"method": "r²SCAN+rVV10", "program": "dft", "energy_above_hull_meV_per_atom": 1, "magnetic_order": "none"}, "notes_on_the_results": {"on_the_method": {"known_error": "We have no test on bands as narrow as its holes', whose masses depend strongly on the functional, and whose real carriers often hop as small polarons."}}, "run_times": {"this_property": ["r²SCAN+rVV10 single point with band energies, 3 runs (6 atoms, 36 k-points): from 6 s (bands at 1 k-point) to 29 s (bands at 63 k-points) on 4 vCPUs, summing to 50 s.", "r²SCAN+rVV10 single point with band energies, 4 runs (6 atoms, 36 k-points): from 11 s to 19 s (both of those: bands at 320 k-points) on 16 vCPUs (Intel Xeon), summing to 57 s.", "BoltzTraP2, band interpolation and Boltzmann transport (6 atoms, 7 bands, 475 irreducible k-points): 14 s on 4 vCPUs (Intel Xeon).", "Together these used 19 vCPU-minutes."]}}